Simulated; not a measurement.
{"material": "W5Si3", "structure_type": "W5Si3 type", "space_group": "I4/mcm (140)", "method": "Plane-wave PAW DFT, on a perfect, fully ordered crystal. r²SCAN, PBEsol and RPBE each relaxed it at 0 K within its space group, and searched its primitive cell for a lower electronic or magnetic state. Each keeps its own lattice. The main method is r²SCAN, whose lattice and moments any further method takes, with no such search. Spin–orbit coupling is left out unless it's named. The linearised Boltzmann equation was solved with harmonic phonons and their couplings from density-functional perturbation theory. It leaves out thermal expansion, anharmonicity, defects, and scattering by other electrons or by spins. A mean resistivity is that of the mean conductivity. A mean free path is the Fermi surface's ρλ over the resistivity, unless it's weighted by the current.", "lab_check": "This method missed its lab check. At room temperature the main method differed from the measured phonon-limited resistivities of 10 compounds by a factor of 1.6 on average (7 too low). Studies of one compound can differ by 70%. It differed from 16 less certain values, most of which include defects' resistance, by a factor of 1.9 on average (15 too low).", "conventional_cell_by_method": {"r²SCAN": {"a_A": 9.6183, "c_A": 4.9405}, "PBEsol": {"a_A": 9.5968, "c_A": 4.9295}, "RPBE": {"a_A": 9.7088, "c_A": 5.0018}}, "primitive_cell_in_r²SCAN": {"vectors_A": [[-4.8092, 4.8092, 2.4702], [4.8092, -4.8092, 2.4702], [4.8092, 4.8092, -2.4702]], "fractional_sites": [["Si", 0.75, 0.75, 0.0], ["Si", 0.25, 0.25, 0.0], ["Si", 0.3322, 0.8322, 0.1643], ["Si", 0.8322, 0.6678, 0.5], ["Si", 0.1678, 0.3322, 0.5], ["Si", 0.6678, 0.1678, 0.8357], ["W", 0.7236, 0.4245, 0.1481], ["W", 0.2764, 0.5755, 0.8519], ["W", 0.75, 0.25, 0.5], ["W", 0.25, 0.75, 0.5], ["W", 0.5755, 0.7236, 0.2991], ["W", 0.4245, 0.2764, 0.7009], ["W", 0.7764, 0.9245, 0.7009], ["W", 0.9245, 0.2236, 0.1481], ["W", 0.0755, 0.7764, 0.8519], ["W", 0.2236, 0.0755, 0.2991]]}, "doubts": ["Some of these results are doubtful; see the notes after them."], "by_method": {"r²SCAN": {"resistivity_uohm_cm": {"295 K": {"along a": 44.8, "along c": 54.2, "mean": 47.5}, "373 K": {"along a": 57.6, "along c": 69.9, "mean": 61.2}, "673 K": {"along a": 108.0, "along c": 131.0, "mean": 115.0}}, "at_295_K": {"mean_free_path_nm": {"along a": 3.33, "along c": 3.21}, "current_weighted_mean_free_path_nm": {"along a": 3.72, "along c": 3.66}}, "on_the_0_K_Fermi_surface": {"electron_phonon_coupling": 0.603, "transport_coupling": {"along a": 0.577, "along c": 0.611}, "log_mean_phonon_meV": 16.6, "squared_plasma_energy_eV2": {"along a": 13.9, "along c": 12.2}}}, "PBEsol": {"resistivity_uohm_cm": {"295 K": {"along a": 46.4, "along c": 56.4, "mean": 49.3}, "373 K": {"along a": 59.6, "along c": 72.7, "mean": 63.4}, "673 K": {"along a": 111.0, "along c": 135.0, "mean": 118.0}}, "at_295_K": {"mean_free_path_nm": {"along a": 3.1, "along c": 2.97}, "current_weighted_mean_free_path_nm": {"along a": 3.48, "along c": 3.38}}, "on_the_0_K_Fermi_surface": {"electron_phonon_coupling": 0.593, "transport_coupling": {"along a": 0.568, "along c": 0.605}, "log_mean_phonon_meV": 16.2, "squared_plasma_energy_eV2": {"along a": 13.6, "along c": 12.1}}}, "RPBE": {"resistivity_uohm_cm": {"295 K": {"along a": 52.7, "along c": 63.7, "mean": 55.9}, "373 K": {"along a": 67.6, "along c": 81.9, "mean": 71.8}, "673 K": {"along a": 127.0, "along c": 154.0, "mean": 135.0}}, "at_295_K": {"mean_free_path_nm": {"along a": 2.85, "along c": 2.72}, "current_weighted_mean_free_path_nm": {"along a": 3.2, "along c": 3.11}}, "on_the_0_K_Fermi_surface": {"electron_phonon_coupling": 0.613, "transport_coupling": {"along a": 0.588, "along c": 0.628}, "log_mean_phonon_meV": 15.3, "squared_plasma_energy_eV2": {"along a": 12.5, "along c": 11.1}}}, "r²SCAN with spin–orbit coupling": {"resistivity_uohm_cm": {"295 K": {"along a": 55.7, "along c": 76.4, "mean": 61.2}, "373 K": {"along a": 72.2, "along c": 99.0, "mean": 79.4}, "673 K": {"along a": 136.0, "along c": 184.0, "mean": 149.0}}, "at_295_K": {"mean_free_path_nm": {"along a": 2.85, "along c": 2.52}, "current_weighted_mean_free_path_nm": {"along a": 3.17, "along c": 2.85}}, "on_the_0_K_Fermi_surface": {"electron_phonon_coupling": 0.685, "transport_coupling": {"along a": 0.652, "along c": 0.686}, "log_mean_phonon_meV": 16.3, "squared_plasma_energy_eV2": {"along a": 12.0, "along c": 9.3}}}}, "mean_resistivity_at_295_K": {"range_across_methods_as_percent_of_their_mean": 26.0, "over_copper's_in_the_same_functional": {"r²SCAN": 28.7, "PBEsol": 30.4, "RPBE": 30.0, "r²SCAN with spin–orbit coupling": 36.9}}, "convergence_in_r²SCAN_at_295_K": {"meshes": {"electrons": [12, 12, 12], "phonons": [3, 3, 3], "scattering": [12, 12, 12]}, "compared_with": "only a scattering mesh of half the divisions", "largest_change_of_the_resistivity_along_an_axis_percent": 0.1}, "notes_on_the_results": {"doubts": ["By 673 K its mean free path is as short as 1.1 nm, or a few atomic spacings, where the Boltzmann equation is unreliable."]}, "run_times": ["r²SCAN relaxation of the crystal, with a search for lower electronic states, in the DFT code (16 atoms): 45 s on one H200.", "PBEsol relaxation of the crystal, with a search for lower electronic states, in the DFT code (16 atoms): 437 s on 32 vCPUs (Intel Xeon).", "RPBE relaxation of the crystal, with a search for lower electronic states, in the DFT code (16 atoms): 428 s on 32 vCPUs (AMD EPYC).", "r²SCAN phonons and phonon-limited resistivity, in the DFT code, 2 runs (16 atoms): 4,755 to 5,117 s each on 32 vCPUs (AMD EPYC).", "PBEsol phonons and phonon-limited resistivity, in the DFT code, 2 runs (16 atoms): 3,692 to 4,341 s each on 32 vCPUs (AMD EPYC, Intel Xeon).", "RPBE phonons and phonon-limited resistivity, in the DFT code, 2 runs (16 atoms): 3,561 to 4,077 s each on 32 vCPUs (AMD EPYC).", "phonons and phonon-limited resistivity in the DFT code, with no result as it passed its time limit, 2 runs: 18,004 s each on 32 vCPUs (AMD EPYC).", "r²SCAN with spin–orbit coupling phonons and phonon-limited resistivity, in the DFT code, 2 runs (16 atoms): 1,083 to 1,123 s each on one H200."]}